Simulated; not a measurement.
{"formula": "Eu2TiO5", "space_group": "Pnma", "property": "electric field gradients and quadrupole couplings", "method": {"name": "r²SCAN", "program": "dft", "known_error": "In our tests on 74 crystals, none a known magnet or with a U, 83 quadrupole couplings lay typically 10% from the measured ones, but small ones can be far off, and in four salts with nearly degenerate d orbitals Fe's Mössbauer splittings were mostly 1.6 to 3 times too large."}, "notes": ["The gradients are for atoms at rest. Vzz is the tensor's principal value of largest size. A coupling is the size of eQVzz/h, for the isotope's tabulated quadrupole moment Q (Stone, IAEA, INDC(NDS)-0833, 2021). A site's number counts its element's sites in the structure's order.", "Spin–orbit coupling is left out, which can move the gradients at and beside Eu. In our tests it moved some heavy elements' by next to nothing, and Bi's in Bi₂Se₃ by over half.", "The gradients are those of the magnetic state, whose order, uneven filling of the orbitals or slight distortion can give a site a gradient or an asymmetry that the structure's symmetry forbids. Where it makes a site's atoms differ, the largest is given. An NQR line leaves out the hyperfine field of that order, which would split it.", "The remaining notes are on the crystal's structure and ground state.", "r²SCAN puts Eu's filled 4f levels too high, which narrows the gap of a compound of divalent Eu or closes it, and its volume can be 5% too small. It also binds trivalent Eu too weakly, by about 0.6 eV for each Eu atom beyond its usual error, in our test against measurement.", "Beside the open 4f shell of trivalent Ce, Eu or Yb, the gap in r²SCAN usually opens at the 4f levels, and was 4 to 8 times too narrow in our tests on five oxides.", "r²SCAN can choose the wrong magnetic order, or give one to a crystal that really has none."], "caution": "Some of these results are doubtful; see the notes after them.", "structure": {"cell": {"a": 10.603, "b": 3.778, "c": 11.25}, "sites": [["Eu", "4c", 0.1066, 0.25, 0.2197], ["Eu", "4c", 0.1355, 0.25, 0.5604], ["Ti", "4c", 0.1833, 0.25, 0.8777], ["O", "4c", 0.021, 0.25, 0.8394], ["O", "4c", 0.2267, 0.25, 0.0414], ["O", "4c", 0.2681, 0.25, 0.7295], ["O", "4c", 0.2639, 0.25, 0.3813], ["O", "4c", 0.4932, 0.25, 0.1033]], "relaxed_in": "r²SCAN", "starting_structure": "a measured one from the Crystallography Open Database"}, "values": {"sites": {"Eu1": {"Vzz_1e21_V_per_m2": null}, "Eu2": {"Vzz_1e21_V_per_m2": null}, "Ti": {"Vzz_1e21_V_per_m2": -4.52, "asymmetry": 0.19, "Vzz_axis": "towards a neighbouring O", "isotope": "49Ti", "quadrupole_coupling_size_MHz": 27.0, "highest_NQR_line_MHz": 5.76}, "O1": {"Vzz_1e21_V_per_m2": -1.04, "asymmetry": 0.89, "isotope": "17O", "quadrupole_coupling_size_MHz": 0.642, "highest_NQR_line_MHz": 0.173}, "O2": {"Vzz_1e21_V_per_m2": -1.73, "asymmetry": 0.86, "isotope": "17O", "quadrupole_coupling_size_MHz": 1.07, "highest_NQR_line_MHz": 0.29}, "O3": {"Vzz_1e21_V_per_m2": 1.72, "asymmetry": 0.59, "isotope": "17O", "quadrupole_coupling_size_MHz": 1.07, "highest_NQR_line_MHz": 0.302}, "O4": {"Vzz_1e21_V_per_m2": -2.97, "asymmetry": 0.75, "isotope": "17O", "quadrupole_coupling_size_MHz": 1.84, "highest_NQR_line_MHz": 0.507}, "O5": {"Vzz_1e21_V_per_m2": -0.88, "asymmetry": 0.44, "isotope": "17O", "quadrupole_coupling_size_MHz": 0.546, "highest_NQR_line_MHz": 0.158}}}, "ground_state": {"method": "r²SCAN", "program": "dft", "energy_above_hull_meV_per_atom": 0, "magnetic_order": "ferromagnetic"}, "notes_on_the_results": {"notes": ["In 10²¹ V/m², Vzz comes out as +11.7 (asymmetry 0.31) at Eu1 and +12.1 (asymmetry 0.12) at Eu2. That isn't given as a value, since the f shell isn't half full, and this calculation can't be relied on for which of its orbitals are filled.", "Where the asymmetry is near 1, Vzz's sign and axis say little.", "The remaining notes are on the crystal's structure and ground state.", "Its Eu has a moment of about 6 μB, which marks it as trivalent, or nearly so. The real trivalent ion has no moment in its ground state, since its orbital moment, which is left out here, cancels its spin. r²SCAN also puts its one empty majority-spin 4f level at or just above the Fermi level, which closes any real gap or makes it far too narrow."]}, "run_times": {"this_property": ["r²SCAN single point with electric field gradients (32 atoms, 96 k-points, spin-polarised): 2.6 min on 16 vCPUs (AMD EPYC)."]}}